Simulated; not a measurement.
{"formula": "LiMnSb", "space_group": "P4/nmm", "property": "band gap and magnetic moments under pressure", "method": {"name": "r²SCAN, from cells of slightly less and more volume with the shape and atoms relaxed, at 0 K", "program": "dft", "known_error": "In our tests of r²SCAN on nine mostly stiff crystals without moments, the gap's dE/d ln V was on average 1.0 eV from the measured one and its dE/dP 7 meV per GPa, though a soft crystal's error per GPa can be many times that, and those tests say nothing of a magnet's slopes."}, "notes": ["The slopes leave out spin–orbit coupling, which can change them.", "The remaining notes are on the crystal's structure and ground state.", "r²SCAN can choose the wrong magnetic order, or give one to a crystal that really has none."], "caution": "The crystal's structure or ground state is in some doubt; see the notes after the results.", "structure": {"origin_choice": 2, "cell": {"a": 4.522, "c": 6.615}, "sites": [["Li", "2a", 0.75, 0.25, 0], ["Mn", "2b", 0.75, 0.25, 0.5], ["Sb", "2c", 0.25, 0.25, 0.2597]], "relaxed_in": "r²SCAN", "starting_structure": "a calculated one from the Materials Project"}, "values": {"gap_slope_with_pressure_meV_per_GPa": -50.0, "gap_slope_with_log_volume_eV": 1.89, "least_direct_gap_slope_with_log_volume_eV": 1.21, "log_moment_slope_with_log_volume": 0.22, "hydrostatic_bulk_modulus_GPa": 37.8}, "ground_state": {"method": "r²SCAN", "program": "dft", "energy_above_hull_meV_per_atom": 20, "band_gap_eV": 0.83, "band_gap_with_spin_orbit_eV": 0.73, "magnetic_order": "antiferromagnetic"}, "notes_on_the_results": {"notes": ["With 2% less and more volume (steps of 0.02 in ln V), and the shape and atoms relaxed, in the same magnetic order, the pressure changes by +0.78 and −0.73 GPa, which is a bulk modulus of 37.8 GPa. Each 1% of volume changes a by 0.32% and c by 0.36%.", "The r²SCAN gap changes by −38 meV when squeezed and by +37 meV when stretched, so dE/d ln V is 1.89 eV and dE/dP is −50.0 meV per GPa.", "The least direct gap changes by −25 meV when squeezed and by +23 meV when stretched, so its dE/d ln V is 1.21 eV and its dE/dP is −32.0 meV per GPa.", "The integral of the spin density's size, which is 1.55 μB per atom, changes by −0.44% when squeezed and by +0.42% when stretched, so d ln m/d ln V is 0.22.", "The remaining notes are on the crystal's structure and ground state.", "The crystal lies 20 meV per atom above another structure of this formula, one from our own calculations in space group P4/nmm too but with its atoms arranged differently.", "Without a U, the gap in r²SCAN of a compound with moments on an open d shell can be several times too narrow."]}, "run_times": {"this_property": ["r²SCAN relaxation in a fixed cell, 5 runs (12 atoms, 128 k-points, spin-polarised): from 8 s (1 step) to 14 s (3 steps) on 16 vCPUs (AMD EPYC), summing to 52 s.", "r²SCAN single point with band energies, 3 runs (12 atoms, 128 k-points, bands at 30 k-points, spin-polarised): 7 to 10 s each on 16 vCPUs (AMD EPYC), summing to 25 s.", "Together these used 21 vCPU-minutes."]}}